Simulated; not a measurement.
{"formula": "SrAuO2", "space_group": "Pmma", "property": "relaxed structure and formation energy", "method": {"name": "r²SCAN", "program": "dft", "known_error": "On oxides and halides in our tests, it missed measured formation enthalpies by 0.07 eV per atom and volumes by 1% on average. Its competing phases and elements may have used any of our builds. Put on one zero, their energies agreed within 0.13 meV per atom in nine of ten, but about one magnetic run in fifty ended in another state."}, "notes": ["A learned potential took the relaxation's first steps, and DFT finished it. No distortion of lower symmetry was looked for, except any that an order of spins or orbitals brings, so the crystal may be unstable against one.", "The values with spin–orbit coupling rest on a further run, with no atom moved. All the others leave it out.", "The hull is built from a list of measured and predicted phases of these elements, in the same method. Most of those were relaxed by a learned potential and then loosely by DFT, which in a few left the potential's cell as it was.", "In our tests the cohesive energies of 22 transition metals missed by 0.4 eV per atom on average, and a compound carries its elements' errors in proportion.", "The states at the Fermi level are averaged over about 0.1 eV.", "A label such as O1 counts that element's sites, in the structure's order.", "The formation energy is relative to fcc Sr (ferromagnetic in r²SCAN, unlike the real metal; the moments lower that metal by about 8 meV per Sr atom), fcc Au and O₂ molecules."], "values": {"formation_energy_eV_per_atom": -1.608, "energy_above_hull_meV_per_atom": 130, "cohesive_energy_eV_per_atom": 4.33, "band_gap_eV": 0.0, "states_at_fermi_level_per_eV_per_atom": 0.12, "unenhanced_sommerfeld_coefficient_mJ_per_K2_per_mol_of_atoms": 0.29, "density_g_per_cm3": 8.48, "volume_Å3_per_atom": 15.51, "magnetic_order": "none", "formation_energy_with_spin_orbit_eV_per_atom": -1.613, "band_gap_with_spin_orbit_eV": 0.0, "states_at_fermi_level_with_spin_orbit_per_eV_per_atom": 0.13, "dimensions_of_bonding": 3, "is_polar": false, "nearest_neighbours_Å": {"Au–O": 2.05, "Sr–O": 2.5}, "neighbours": {"Sr": "6 O (2 at 2.50, 2 at 2.57 and 2 at 2.61 Å)", "Au": "4 O (2 at 2.05 and 2 at 2.31 Å, the nearest two 180° apart) [AuO₄, flat, with angles of 90 and 180°]", "O1": "2 Au at 2.31 Å (180° apart) and 4 Sr (2 at 2.57 and 2 at 2.61 Å)", "O2": "2 Au at 2.05 Å (127° apart) and 2 Sr at 2.50 Å"}, "shortest_distances_of_other_pairs_Å": {"Sr–Au": 3.46, "Sr–Sr": 3.66, "Au–Au": 3.66}, "lowest_mixture_of_other_formulas": [{"formula": "Sr5Au2O8", "space_group": "I4/mmm", "share_of_atoms": 0.625, "formation_energy_eV_per_atom": -2.2, "structure_is_from": "the Materials Project"}, {"formula": "SrAu2O4", "space_group": "I4_1/a", "share_of_atoms": 0.292, "formation_energy_eV_per_atom": -1.245, "structure_is_from": "the Materials Project"}, {"formula": "Au", "share_of_atoms": 0.083}], "energy_above_that_mixture_meV_per_atom": 130}, "structure": {"cell": {"a": 7.323, "b": 4.629, "c": 3.66}, "sites": [["Sr", "2e", 0.25, 0, 0.492], ["Au", "2b", 0, 0.5, 0], ["O", "2a", 0, 0, 0], ["O", "2f", 0.25, 0.5, 0.7503]], "relaxed_in": "r²SCAN", "before_relaxation": {"source": "a calculated one from the Alexandria database", "space_group": "Pmma", "cell": {"a": 7.392, "b": 4.707, "c": 3.707}, "sites": [["Sr", "2e", 0.25, 0, 0.4967], ["Au", "2b", 0, 0.5, 0], ["O", "2a", 0, 0, 0], ["O", "2f", 0.25, 0.5, 0.7423]]}}, "notes_on_the_results": {"notes": ["Through its 6 O, Sr shares edges with 4 Sr and 4 Au, and corners with 6 Sr (Sr–O–Sr 136 to 180°) and 4 Au. Through its 4 O, Au shares edges with 4 Sr, and corners with 4 Sr and 4 Au (Au–O–Au 127 to 180°).", "Another structure of this formula, one from the Materials Project in space group C2/m, lies 81 meV per atom below the crystal. That structure has a formation energy of −1.689 eV per atom and 15.8 Å³ per atom, and is listed with 8 atoms in its primitive cell. On its own mesh of k-points, that structure's gap is 1.9 eV in r²SCAN.", "No lower state came from starting with parallel or opposed spins."]}, "run_times": {"relaxation_and_ground_state": ["The learned potential PET-MAD, first guess at the structure, which DFT may not use (8 atoms): 17 s on 4 vCPUs (AMD EPYC).", "r²SCAN single point, 10 runs: from 6 s (8 atoms, 144 k-points, light settings) to 29 s (16 atoms, 72 k-points, spin-polarised, light settings) on 4 vCPUs, summing to 3.1 min.", "r²SCAN relaxation (8 atoms, 320 k-points, 5 steps): 9 s on 16 vCPUs (Intel Xeon).", "r²SCAN single point with band energies (8 atoms, 378 k-points, bands at 318 k-points): 8 s on 16 vCPUs (AMD EPYC).", "r²SCAN single point with density of states (8 atoms, 160 k-points, 1,280-point k-mesh for the density of states): 17 s on 4 vCPUs (AMD EPYC).", "r²SCAN+SOC single point with density of states (8 atoms, 160 k-points, 1,280-point k-mesh for the density of states): 24 s on 16 vCPUs (Intel Xeon).", "Together these used 26 vCPU-minutes."]}}